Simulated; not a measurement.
{"formula": "CdI2", "space_group": "P-3m1", "property": "effective masses", "method": {"name": "r²SCAN+rVV10 without spin–orbit coupling or phonons, as the bare bands' conductivity masses, averaged over each edge's carriers at 300 K", "program": "The DFT code and BoltzTraP2 26.3.1", "known_error": "In our tests against HSE06 with spin–orbit coupling, r²SCAN's mean masses were 8% off for the electrons of 12 semiconductors and 13% off for the holes of nine, which were mostly too light."}, "notes": ["A carrier's mass is the harmonic mean over directions.", "The distance to the next band is the least at one k-point, among the states within 0.1 eV of the edge.", "Spin–orbit coupling on its heavy atoms can change the masses markedly.", "Coordinates of k are in the reciprocal axes of the conventional cell.", "The remaining notes are on the crystal's structure and ground state.", "The gap of a halide in r²SCAN+rVV10 is typically 25 to 35% too narrow, by our tests.", "With spin–orbit coupling a gap in r²SCAN+rVV10 is usually too narrow, so it needn't be nearer the real one than the gap without."], "structure": {"cell": {"a": 4.247, "c": 20.691}, "sites": [["Cd", "1a", 0, 0, 0], ["Cd", "2d", "1/3", "2/3", 0.3331], ["I", "2c", 0, 0, 0.25], ["I", "2d", "1/3", "2/3", 0.5838], ["I", "2d", "1/3", "2/3", 0.9169]], "relaxed_in": "r²SCAN+rVV10", "starting_structure": "a calculated one from the Materials Project"}, "values": {"electron_mass_mₑ": 0.59, "electron_masses_by_direction_mₑ": {"in the ab plane": 0.45, "along c": 1.5}, "electron_density_of_states_mass_mₑ": 1.4, "effective_density_of_conduction_states_at_300_K_per_cm3": 4e+19, "conduction_bottom_at": "M", "distance_to_the_next_conduction_band_eV": 0.09, "hole_mass_mₑ": 1.5, "hole_masses_by_direction_mₑ": {"in the ab plane": 1.2, "along c": 2.7}, "hole_density_of_states_mass_mₑ": 5.6, "effective_density_of_valence_states_at_300_K_per_cm3": 3.4e+20, "valence_top_at": "near k = (0.13, 0, 0.17)", "distance_to_the_next_valence_band_eV": 0.0}, "ground_state": {"method": "r²SCAN+rVV10", "program": "dft", "energy_above_hull_meV_per_atom": 0, "magnetic_order": "none"}, "run_times": {"this_property": ["r²SCAN+rVV10 single point with band energies, 2 runs (9 atoms, 36 k-points): 6 s (bands at 1 k-point) and 15 s (bands at 28 k-points) on 4 vCPUs (AMD EPYC).", "r²SCAN+rVV10 single point with band energies, 5 runs (9 atoms, 36 k-points): from 12 s (bands at 178 k-points) to 27 s (bands at 255 k-points) on 16 vCPUs (AMD EPYC), summing to 1.7 min.", "BoltzTraP2, band interpolation and Boltzmann transport (9 atoms, 16 bands, 595 irreducible k-points): 35 s on 4 vCPUs (AMD EPYC).", "Together these used 31 vCPU-minutes."]}}